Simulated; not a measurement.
{"formula": "KSr(CO3)F", "space_group": "P-6m2", "property": "piezoelectric response", "method": {"name": "r²SCAN, from the Berry phases and stresses of strained cells, the Born charges and the vibrations at Γ, at 0 K", "program": "dft", "known_error": "In our tests of r²SCAN on three crystals like wurtzite, d₃₃ was 2 to 20% from the measured one, and a soft crystal's coefficients, or those whose electrons' and atoms' parts largely cancel, can be much further off."}, "notes": ["The coefficients are the independent ones of one domain, in Voigt's notation, with x along a and y in the plane of a and b. e is for a held strain, and d for a free crystal. Both change sign in the inverted crystal.", "The remaining notes are on the crystal's structure and ground state.", "The gap in r²SCAN is typically 20 to 30% too narrow, by our tests."], "caution": "Some of these results are doubtful; see the notes after them.", "structure": {"cell": {"a": 5.247, "c": 4.71}, "sites": [["K", "1a", 0, 0, 0], ["Sr", "1d", "1/3", "2/3", 0.5], ["C", "1f", "2/3", "1/3", 0.5], ["O", "3k", 0.8086, 0.1914, 0.5], ["F", "1c", "1/3", "2/3", 0]], "relaxed_in": "r²SCAN", "starting_structure": "a measured one from the Crystallography Open Database"}, "values": {"largest_longitudinal_e_C_per_m2": 0.48, "largest_longitudinal_d_pC_per_N": 9.6, "largest_shear_d_pC_per_N": 19.2, "size_of_hydrostatic_d_pC_per_N": 0.0, "largest_longitudinal_g_mV_m_per_N": 75.6, "largest_thickness_coupling_k2_percent": null, "largest_shear_thickness_coupling_k2_percent": null, "largest_clamped_film_e31f_C_per_m2": 0.69, "largest_harvesting_figure_GPa": null, "e_C_per_m2": {"e22": -0.48}, "d_pC_per_N": {"d22": -9.6}, "elastic_constants_GPa": {"C11": 91.3, "C12": 41.5, "C13": 19.1, "C33": 109, "C44": 16.1}}, "ground_state": {"method": "r²SCAN", "program": "dft", "energy_above_hull_meV_per_atom": 8, "magnetic_order": "none"}, "notes_on_the_results": {"notes": ["The longitudinal e is largest in size along the lattice's [1 −1 0], at −0.48 C/m². Of that, −0.27 comes from the electrons with the atoms held, and −0.21 from the atoms' shifts, to which the vibration at 66 cm⁻¹ (70% F and 30% K, by kinetic energy) gives −0.56.", "The coupling k² of a plate's longitudinal thickness vibration is too unsure to count as a result, since a strain or a vibration is so soft that a small error in its stiffness would change it by more than a quarter. A shear thickness vibration's k² is too unsure to count as a result, since a small error in the forces would change it by more than a quarter.", "In a film that its substrate holds in the plane, the transverse coefficient e₃₁,f, which is the charge on its faces for a stretch in the plane, is up to 0.69 C/m² in size, with the film's normal along the lattice's [1 −1 0]. With that normal, e₃₁,f is +0.69 C/m² for a stretch along (x, y, z) = (0.50, 0.87, 0.00), against +0.10 for one across that. Of the +0.69, +0.39 comes from the electrons with the atoms held, and +0.30 from the atoms' shifts, to which the vibration at 66 cm⁻¹ (70% F and 30% K, by kinetic energy) gives +0.82. Its square over the permittivity is too unsure to count as a result, since a small error in the forces would change that by more than a quarter.", "In size, the largest longitudinal d is 9.6 pC/N, along the lattice's [1 −1 0]. The largest voltage coefficient g of a plate with electrodes on its faces, which is d over the free crystal's permittivity, both along its normal, is 75.6 mV m/N, along the lattice's [1 −1 0]. The largest shear coefficient of any cut is 19.2 pC/N in size, with the field along a, and the shear in a plane that contains the field. The crystal isn't polar, so an equal pressure on all sides gives no polarisation.", "Those oversensitive figures came out as follows: the longitudinal k² 2.1%, the shear k² 7.2% and e₃₁,f²/ε 4.0 GPa."]}, "run_times": {"this_property": ["r²SCAN DFPT Γ-point phonons, permittivity and Born charges with their ground state (7 atoms, 5×5×5 k-mesh, further k-points of its own for the field's response): 36 s on 4 vCPUs (Intel Xeon).", "r²SCAN single point with Berry-phase polarisation, 5 runs (7 atoms, 150 k-points): 6 to 11 s each on 4 vCPUs (Intel Xeon), summing to 44 s.", "Together these used 5.3 vCPU-minutes."]}}